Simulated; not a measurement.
{"formula": "Ti3Ru2Ag", "space_group": "P4/mmm", "property": "Mössbauer parameters", "of": {"nucleus": "99Ru"}, "method": {"name": "r²SCAN", "program": "dft", "known_error": "In our tests its isomer shifts missed 11 measured ones by 0.06 mm/s on average, of a range of 1.9."}, "notes": ["The parameters are for atoms at rest. Velocities are for the γ ray of 89.4 keV. The coupling is eQVzz, for the excited level's tabulated quadrupole moment Q of +231 mb (Stone, IAEA, INDC(NDS)-0833, 2021).", "The isomer shift is against Ru metal, from the density at the nucleus by a straight line that is fitted to the measured shifts of 11 sites. Four of those are complex ions, which we calculated in salts of our own choice. We haven't compared this nucleus's calculated couplings with measured ones."], "values": {"sites": {"Ru": {"isomer_shift_mm_per_s": 0.09, "quadrupole_coupling_mm_per_s": 0.06, "Vzz_1e21_V_per_m2": 0.74, "asymmetry": 0, "Vzz_axis": "along c"}}}, "structure": {"cell": {"a": 3.055, "c": 9.892}, "sites": [["Ti", "1a", 0, 0, 0], ["Ti", "2g", 0, 0, 0.3089], ["Ru", "2h", 0.5, 0.5, 0.1579], ["Ag", "1d", 0.5, 0.5, 0.5]], "relaxed_in": "r²SCAN", "starting_structure": "a calculated one from the Alexandria database"}, "ground_state": {"method": "r²SCAN", "program": "dft", "energy_above_hull_meV_per_atom": 93, "magnetic_order": "none"}, "notes_on_the_results": {"notes": ["By Löwdin's projections, Ru's d orbitals hold 7.43 electrons, and dxy + dx²−y² − (dxz + dyz)/2 − dz² is −0.04, with z along the axis of Vzz. These counts move charge from anions to cations, so they compare only between sites with like neighbours, and to about 0.03 electron. A positive imbalance makes Vzz more positive, but uneven p orbitals, which aren't counted, often outweigh it."]}, "run_times": {"this_property": ["r²SCAN single point with electric field gradients (6 atoms, 4,332 k-points): 22 s on 16 vCPUs (Intel Xeon).", "r²SCAN single point with electric field gradients (6 atoms, 2,048 k-points): 28 s on 4 vCPUs (Intel Xeon).", "r²SCAN single point (6 atoms, 972 k-points): 29 s on 4 vCPUs (Intel Xeon).", "Together these used 9.7 vCPU-minutes."]}}